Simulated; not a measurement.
{"formula": "Tl2URu3O12", "space_group": "P1", "property": "band gap", "method": {"name": "HSE06, without phonons or spin–orbit coupling", "program": "dft", "known_error": "In our tests HSE06 left no gap in two magnets that are measured to have one of about 1 eV or more."}, "notes": ["The calculation keeps the crystal's symmetry, so it could miss a gap that needs orbitals or charges to order, or atoms to pair.", "Spin–orbit coupling, which is left out, can open a gap in a partly filled 4d or 5d shell.", "The remaining notes are on the crystal's structure and ground state.", "Without a U, r²SCAN can turn an insulating oxide or halide with moments into a metal.", "The magnetic orders were compared without spin–orbit coupling, which is strong on Ru, and can change which is lowest.", "r²SCAN can give a metal moments that are too large, or that the real one lacks, and can choose the wrong order."], "caution": "Some of these results are doubtful; see the notes after them.", "structure": {"cell": {"a": 7.176, "b": 7.525, "c": 10.398, "alpha": 86.56, "beta": 89.76, "gamma": 89.9}, "sites": [["Tl", "1a", 0, 0, 0], ["Tl", "1a", 0.0037, 0.3713, 0.1794], ["Tl", "1a", 0.4932, 0.4032, 0.4547], ["Tl", "1a", 0.5042, 0.849, 0.6782], ["U", "1a", 0.0021, 0.0133, 0.5055], ["U", "1a", 0.5019, 0.5126, 0.005], ["Ru", "1a", 0.0003, 0.5141, 0.5076], ["Ru", "1a", 0.2476, 0.2654, 0.7566], ["Ru", "1a", 0.2543, 0.766, 0.2569], ["Ru", "1a", 0.501, 0.0137, 0.0066], ["Ru", "1a", 0.7505, 0.2639, 0.7555], ["Ru", "1a", 0.7525, 0.7644, 0.2557], ["O", "1a", 0.0005, 0.2439, 0.8199], ["O", "1a", 0.0025, 0.7761, 0.1881], ["O", "1a", 0.0084, 0.279, 0.4352], ["O", "1a", 0.1864, 0.5823, 0.3815], ["O", "1a", 0.1998, 0.9469, 0.3744], ["O", "1a", 0.2008, 0.442, 0.6217], ["O", "1a", 0.2046, 0.0797, 0.6361], ["O", "1a", 0.2995, 0.0749, 0.8884], ["O", "1a", 0.2995, 0.4421, 0.8749], ["O", "1a", 0.3011, 0.5743, 0.138], ["O", "1a", 0.3033, 0.9423, 0.1209], ["O", "1a", 0.4973, 0.2471, 0.0695], ["O", "1a", 0.5011, 0.2634, 0.7016], ["O", "1a", 0.5023, 0.7553, 0.3047], ["O", "1a", 0.5064, 0.7787, 0.9372], ["O", "1a", 0.6967, 0.4461, 0.8737], ["O", "1a", 0.6998, 0.0781, 0.8874], ["O", "1a", 0.7043, 0.9482, 0.1205], ["O", "1a", 0.7087, 0.579, 0.1354], ["O", "1a", 0.7986, 0.0742, 0.6365], ["O", "1a", 0.8043, 0.9419, 0.3742], ["O", "1a", 0.8082, 0.5761, 0.3829], ["O", "1a", 0.8198, 0.4331, 0.6258], ["O", "1a", 0.9966, 0.7459, 0.5698]], "relaxed_in": "r²SCAN", "starting_structure": "a calculated one from the Alexandria database"}, "values": {"band_gap_eV": 0.0}, "ground_state": {"method": "r²SCAN", "program": "dft", "energy_above_hull_meV_per_atom": 69, "band_gap_eV": 0.0, "band_gap_with_spin_orbit_eV": 0.0, "magnetic_order": "ferrimagnetic"}, "notes_on_the_results": {"notes": ["It isn't counted as a half-metal in HSE06: the majority spin has a gap of 0.84 eV, but the Fermi level lies at or beyond its lower edge.", "HSE06's state is the lower of two that were found with the d or f orbitals filled differently, by 5 meV per atom.", "The remaining notes are on the crystal's structure and ground state.", "The crystal's relaxation began in space group R-3m with 18 atoms in the primitive cell, and didn't keep that symmetry."]}, "run_times": {"this_property": ["HSE06 single point with band energies, 2 runs (36 atoms, 24 k-points, bands at 12 k-points, spin-polarised): 57 min to 2.2 h each on 32 vCPUs.", "PBEsol+U single point, 6 runs (36 atoms, 4 k-points, spin-polarised): 21 to 30 s each on 4 vCPUs (AMD EPYC), summing to 2.7 min.", "PBEsol+U search for the lowest filling of the orbitals (36 atoms, 4 k-points, spin-polarised, light settings): 2.5 min on 4 vCPUs (AMD EPYC).", "Together these used 101 vCPU-hours."]}}